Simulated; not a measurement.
{"formula": "Na2Al2Si3O10·2H2O", "space_group": "Fdd2", "property": "band gap", "method": {"name": "HSE06, without phonons or spin–orbit coupling, but for the values that name the coupling", "program": "dft"}, "caution": "The crystal's structure or ground state is in some doubt; see the notes after the results.", "structure": {"cell": {"a": 18.266, "b": 18.591, "c": 6.585}, "sites": [["Na", "16b", 0.0297, 0.2193, 0], ["Al", "16b", 0.0366, 0.4054, 0.2523], ["H", "16b", 0.051, 0.3562, 0.8309], ["H", "16b", 0.1026, 0.3118, 0.6875], ["Si", "8a", 0, 0, 0.3672], ["Si", "16b", 0.0975, 0.0382, 0.9944], ["O", "16b", 0.0225, 0.4308, 0.0002], ["O", "16b", 0.0449, 0.0978, 0.8914], ["O", "16b", 0.0559, 0.3108, 0.7567], ["O", "16b", 0.0702, 0.0226, 0.2277], ["O", "16b", 0.0687, 0.3167, 0.2577], ["O", "16b", 0.0984, 0.4641, 0.3672]], "relaxed_in": "r²SCAN", "starting_structure": "a measured one from the Crystallography Open Database"}, "values": {"band_gap_eV": 6.41, "gap_type": "direct", "valence_top_at": "Γ", "conduction_bottom_at": "Γ", "least_direct_gap_eV": 6.41, "band_gap_with_spin_orbit_eV": 6.41}, "ground_state": {"method": "r²SCAN", "program": "dft", "energy_above_hull_meV_per_atom": 0, "band_gap_eV": 5.27, "magnetic_order": "none"}, "notes_on_the_results": {"notes": ["Spin–orbit coupling doesn't change the gap in r²SCAN on this structure, and so is taken not to change HSE06's.", "The remaining notes are on the crystal's structure and ground state.", "Learned potentials relaxed some other structures of this formula and put them higher, and DFT didn't calculate them, so one may still be lower."], "on_the_method": {"known_error": "In our tests on 19 crystals other than halides to which it gave over 6 eV, HSE06 missed the measured gap, mostly an edge of absorption, by 0.65 eV on average, and was usually too narrow."}}, "run_times": {"this_property": ["HSE06 single point with band energies (46 atoms, 12 k-points, bands at 3 k-points): 64 s on 16 vCPUs (AMD EPYC).", "r²SCAN+SOC single point with band energies (46 atoms, 24 k-points, with a search for the band edges over many further k-points): 2.6 min on 16 vCPUs (AMD EPYC).", "Together these used 59 vCPU-minutes.", "Of these, the runs added for a study of the band edges with spin–orbit coupling (methods run: r²SCAN+SOC) used 42 vCPU-minutes.", "A calculation may also rest on runs that weren't added for it."]}}